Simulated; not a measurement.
{"formula": "Cs2SiAs2", "space_group": "Ibam", "property": "surface energy and band edges", "of": {"face": "(1 1 0)", "termination": "Cs, with As at 1.58 Å beneath it as cut"}, "method": {"name": "r²SCAN+rVV10 on a slab, with HSE06 for the band edges that are marked so", "program": "dft", "known_error": "In our tests on ten faces, ionisation energies were on average 0.4 eV off in HSE06 and 0.8 in r²SCAN, and up to 1.1 and 1.7 too low (MgO), and seven faces' affinities 0.3 and 0.4 eV off on average, and up to 0.9 and 1.2; the surface energy is untested."}, "notes": ["The cut breaks 11.5 Cs–As (3.79 to 3.90 Å) bonds per nm², for the two new faces together.", "The slab is bare and stoichiometric. A learned potential (PET-OMat) chose its cut and starting positions, from which r²SCAN+rVV10 relaxed it, with its middle held. A reconstruction may have been missed.", "The remaining notes are on the crystal's structure and ground state.", "The gap in r²SCAN+rVV10 is typically 20 to 30% too narrow, by our tests."], "caution": "Some of these results are doubtful; see the notes after them.", "structure": {"cell": {"a": 7.54, "b": 14.451, "c": 6.415}, "sites": [["Cs", "8j", 0.163, 0.3531, 0], ["Si", "4a", 0, 0, 0.25], ["As", "8j", 0.1564, 0.0911, 0]], "relaxed_in": "r²SCAN+rVV10", "starting_structure": "a measured one from the Crystallography Open Database", "slab": {"atoms": 30, "thickness_A": 20.1, "surface_cell": {"a": 6.42, "b": 8.76, "gamma": 68.5}}}, "values": {"surface_energy_J_per_m2": 0.23, "ionisation_energy_eV": 1.58, "electron_affinity_eV": 0.2, "ionisation_energy_hse06_eV": 1.78, "electron_affinity_hse06_eV": 0.0, "tensile_surface_stress_averaged_over_directions_N_per_m": 0.2, "outer_atoms_move_out_from_slab_middle_A": {"Cs": -0.12}}, "ground_state": {"method": "r²SCAN+rVV10", "program": "dft", "energy_above_hull_meV_per_atom": 0, "magnetic_order": "none"}, "notes_on_the_results": {"notes": ["The ionisation energy lies outside the usual range, so it may be wrong."]}, "run_times": {"this_property": ["The learned potential PET-OMat, first guess at the structure, which DFT may not use (10 atoms): 7 s on 4 vCPUs (AMD EPYC).", "The learned potential PET-OMat, screening and relaxations of candidate slabs, 3 runs (at most 128 atoms): from 37 s (1 face) to 3.8 min (13 faces) on 16 vCPUs, summing to 5.4 min.", "r²SCAN+rVV10 relaxation in a fixed cell, 6 runs (9 k-points, cell with vacuum): from 11 s (30 atoms, 2 steps) to 52 s (50 atoms, 4 steps) on 16 vCPUs (AMD EPYC), summing to 2.3 min.", "r²SCAN+rVV10 single point, 7 runs: from 10 s (10 atoms, 4×4×4 k-mesh) to 23 s (30 atoms, 2 k-points, cell with vacuum) on 4 vCPUs (AMD EPYC), summing to 1.8 min.", "r²SCAN+rVV10 single point, 5 runs (cell with vacuum): from 13 s (20 atoms, 16 k-points) to 36 s (50 atoms, 8 k-points) on 16 vCPUs, summing to 1.9 min.", "r²SCAN+rVV10 single point with band energies, 3 runs (cell with vacuum): from 27 s (30 atoms, 12 k-points, bands at 16 k-points) to 89 s (50 atoms, 8 k-points, bands at 15 k-points) on 16 vCPUs (AMD EPYC), summing to 2.5 min.", "r²SCAN+rVV10 single point with band energies, 2 runs (10 atoms, bands at 1 k-point): 8 s (32 k-points) and 11 s (48 k-points) on 4 vCPUs (AMD EPYC).", "HSE06 single point with band energies (10 atoms, 48 k-points, bands at 4 k-points): 26 s on 16 vCPUs (AMD EPYC).", "HSE06 single point, 3 runs (cell with vacuum): from 23 s (20 atoms, 4 k-points) to 36 s (30 atoms, 2 k-points) on 16 vCPUs (AMD EPYC), summing to 84 s.", "Together these used 3.9 vCPU-hours.", "These runs were for 3 cuts of its faces together."]}}